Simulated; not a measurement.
{"formula": "Ca7Rh20B14", "space_group": "Fmmm", "property": "relaxed structure and formation energy", "method": {"name": "r²SCAN", "program": "dft", "known_error": "On alloys and other crystals with few anions or none in our tests, it missed measured formation enthalpies by 0.05 eV per atom and volumes by 1.5% on average. Its competing phases and elements may have used one too. Put on one zero, their energies agreed within 0.13 meV per atom in nine of ten, but about one magnetic run in fifty ended in another state."}, "notes": ["A learned potential took the relaxation's first steps, and DFT finished it. No distortion of lower symmetry was looked for, except any that an order of spins or orbitals brings, so the crystal may be unstable against one.", "The hull is built from a list of measured and predicted phases of these elements, in the same method. Most of those were relaxed by a learned potential and then loosely by DFT, which in a few left the potential's cell as it was.", "In our tests the cohesive energies of 22 transition metals missed by 0.4 eV per atom on average, and a compound carries its elements' errors in proportion.", "The states at the Fermi level are averaged over about 0.1 eV.", "A label such as Ca1 counts that element's sites, in the structure's order.", "The formation energy is relative to fcc Ca, fcc Rh and α-rhombohedral B.", "Our list of phases has no other structure of this formula, so none was compared."], "structure": {"cell": {"a": 5.535, "b": 9.668, "c": 40.33}, "sites": [["Ca", "4a", 0, 0, 0], ["Ca", "8i", 0, 0, 0.073], ["Ca", "8i", 0, 0, 0.1465], ["Ca", "8i", 0, 0, 0.222], ["Rh", "8f", 0.25, 0.25, 0.25], ["Rh", "8i", 0, 0, 0.3193], ["Rh", "8i", 0, 0, 0.3919], ["Rh", "8i", 0, 0, 0.464], ["Rh", "16j", 0.25, 0.25, 0.0361], ["Rh", "16j", 0.25, 0.25, 0.1083], ["Rh", "16j", 0.25, 0.25, 0.1803], ["B", "8h", 0, 0.3337, 0], ["B", "16m", 0, 0.1609, 0.2834], ["B", "16m", 0, 0.1666, 0.3556], ["B", "16m", 0, 0.166, 0.4278]], "relaxed_in": "r²SCAN", "before_relaxation": {"source": "a measured one from the Crystallography Open Database", "space_group": "Fmmm", "cell": {"a": 5.53, "b": 9.652, "c": 40.42}, "sites": [["Ca", "4a", 0, 0, 0], ["Ca", "8i", 0, 0, 0.0724], ["Ca", "8i", 0, 0, 0.1468], ["Ca", "8i", 0, 0, 0.222], ["Rh", "8f", 0.25, 0.25, 0.25], ["Rh", "8i", 0, 0, 0.3194], ["Rh", "8i", 0, 0, 0.392], ["Rh", "8i", 0, 0, 0.4637], ["Rh", "16j", 0.25, 0.25, 0.0362], ["Rh", "16j", 0.25, 0.25, 0.1083], ["Rh", "16j", 0.25, 0.25, 0.1804], ["B", "8h", 0, 0.334, 0], ["B", "16m", 0, 0.162, 0.2833], ["B", "16m", 0, 0.167, 0.3557], ["B", "16m", 0, 0.167, 0.4286]]}}, "values": {"formation_energy_eV_per_atom": -0.693, "energy_above_hull_meV_per_atom": 0, "cohesive_energy_eV_per_atom": 5.82, "band_gap_eV": 0.0, "states_at_fermi_level_per_eV_per_atom": 0.2, "unenhanced_sommerfeld_coefficient_mJ_per_K2_per_mol_of_atoms": 0.46, "density_g_per_cm3": 7.66, "volume_Å3_per_atom": 13.16, "magnetic_order": "none", "dimensions_of_bonding": 3, "is_polar": false, "nearest_neighbours_Å": {"Rh–B": 2.12, "Ca–B": 2.92, "Ca–Ca": 2.94}, "neighbours": {"Ca1, Ca2 and Ca3": "2 Ca at 2.94 to 3.04 Å, 12 Rh at 3.09 to 3.18 Å and 6 B at 3.20 to 3.23 Å", "Ca4": "8 B (2 at 2.92, 4 at 3.18 and 2 at 3.29 Å), 10 Rh (4 at 3.00, 2 at 3.23 and 4 at 3.25 Å) and 3 Ca (1 at 3.04 and 2 at 3.57 Å)", "Rh1": "4 B at 2.12 Å, 4 Rh (2 at 2.77 and 2 at 2.81 Å) and 4 Ca at 3.00 Å", "Rh2": "4 B (2 at 2.12 and 2 at 2.18 Å), 5 Rh (4 at 2.79 and 1 at 2.93 Å) and 4 Ca (2 at 3.09 and 2 at 3.23 Å)", "Rh3, Rh4, Rh5, Rh6 and Rh7": "4 B at 2.16 to 2.19 Å, 6 Rh at 2.77 to 2.93 Å and 4 Ca at 3.10 to 3.25 Å", "B1, B3 and B4": "6 Rh at 2.16 to 2.18 Å and 3 Ca at 3.20 to 3.23 Å", "B2": "5 Rh (3 at 2.12 and 2 at 2.19 Å) and 3 Ca (1 at 2.92 and 2 at 3.18 Å)"}, "lowest_mixture_of_other_formulas": [{"formula": "CaRh3B2", "space_group": "P6/mmm", "share_of_atoms": 0.585, "formation_energy_eV_per_atom": -0.687, "structure_is_from": "the Materials Project"}, {"formula": "Ca3Rh8B6", "space_group": "Fmmm", "share_of_atoms": 0.415, "formation_energy_eV_per_atom": -0.698, "structure_is_from": "the Materials Project"}], "energy_above_that_mixture_meV_per_atom": -2}, "measured": ["Measured at an unlisted temperature: a = 5.530 Å, b = 9.652 Å and c = 40.420 Å (Jung, Journal of the Less Common Metals, 1984; COD 1511407). The relaxed volume is the same. In the measured cell, the relaxed fractional coordinates put every atom within 0.04 Å of its measured place.", "Measured: volume 13.16 Å³/atom (diffraction)."], "notes_on_the_results": {"notes": ["The relaxed crystal is itself among the listed phases, one from the Materials Project, and the Materials Project or the COD lists a sample in its space group.", "No lower state came from starting with parallel spins."]}, "run_times": {"relaxation_and_ground_state": ["The learned potential PET-MAD, first guess at the structure, which DFT may not use (41 atoms): 18 s on 4 vCPUs (AMD EPYC).", "r²SCAN single point, 5 runs (41 atoms): from 26 s (25 k-points, spin-polarised) to 53 s (120 k-points, spin-polarised, light settings) on 16 vCPUs (AMD EPYC), summing to 3.5 min.", "r²SCAN relaxation (41 atoms, 120 k-points, 5 steps): 50 s on 16 vCPUs (AMD EPYC).", "r²SCAN single point with band energies (41 atoms, 120 k-points, bands at 110 k-points): 95 s on 16 vCPUs (AMD EPYC).", "Together these used 95 vCPU-minutes."]}}